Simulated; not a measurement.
{"formula": "CaTe2F10", "space_group": "C2/c", "property": "electric field gradients and quadrupole couplings", "method": {"name": "r²SCAN+rVV10", "program": "dft", "known_error": "In our tests on 74 crystals, 83 quadrupole couplings of various elements lay typically 10% from the measured ones, and within 25% four times in five, though small ones can be far off."}, "notes": ["The gradients are for atoms at rest. Vzz is the tensor's principal value of largest size. A coupling is the size of eQVzz/h, for the isotope's tabulated quadrupole moment Q (Stone, IAEA, INDC(NDS)-0833, 2021). A site's number counts its element's sites in the structure's order.", "Spin–orbit coupling is left out, which can move the gradients at and beside Te. In our tests it moved some heavy elements' by next to nothing, and Bi's in Bi₂Se₃ by over half.", "The remaining notes are on the crystal's structure and ground state.", "The gap of a halide in r²SCAN+rVV10 is typically 25 to 35% too narrow, by our tests."], "caution": "The crystal's structure or ground state is in some doubt; see the notes after the results.", "values": {"sites": {"Ca": {"Vzz_1e21_V_per_m2": 1.32, "asymmetry": 0.55, "Vzz_axis": "at 77° to its shortest bond (to F)", "isotope": "43Ca", "quadrupole_coupling_size_MHz": 1.3, "highest_NQR_line_MHz": 0.269}, "Te": {"Vzz_1e21_V_per_m2": -40.4, "asymmetry": 0.05}, "F1": {"Vzz_1e21_V_per_m2": 17.0, "asymmetry": 0.22}, "F2": {"Vzz_1e21_V_per_m2": 10.6, "asymmetry": 0.35}, "F3": {"Vzz_1e21_V_per_m2": 14.5, "asymmetry": 0.08}, "F4": {"Vzz_1e21_V_per_m2": 12.8, "asymmetry": 0.14}, "F5": {"Vzz_1e21_V_per_m2": 15.0, "asymmetry": 0.09}}}, "structure": {"cell": {"a": 17.511, "b": 4.269, "c": 10.123, "beta": 111.02}, "sites": [["Ca", "4e", 0, 0.1287, 0.25], ["Te", "8f", 0.1538, 0.4985, 0.549], ["F", "8f", 0.0612, 0.227, 0.511], ["F", "8f", 0.0658, 0.3386, 0.8614], ["F", "8f", 0.0939, 0.3029, 0.1593], ["F", "8f", 0.1733, 0.167, 0.429], ["F", "8f", 0.1978, 0.2177, 0.706]], "relaxed_in": "r²SCAN+rVV10", "starting_structure": "a calculated one from the Open Quantum Materials Database"}, "ground_state": {"method": "r²SCAN+rVV10", "program": "dft", "energy_above_hull_meV_per_atom": 9, "magnetic_order": "none"}, "notes_on_the_results": {"notes": ["The remaining notes are on the crystal's structure and ground state.", "The crystal's relaxation moved far from the starting structure."]}, "run_times": {"this_property": ["r²SCAN+rVV10 single point with electric field gradients (26 atoms, 108 k-points): 15 s on 16 vCPUs (AMD EPYC)."]}}